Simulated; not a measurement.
{"formula": "Cu6TaNbSe8", "space_group": "F-43m", "property": "infrared spectrum", "method": {"name": "r²SCAN, from the harmonic vibrations at Γ and the Born charges", "program": "dft", "known_error": "In our tests of r²SCAN on 200 measured infrared and Raman lines of 41 crystals, half of the frequencies were within 1.6% and nine in ten within 7%, soft ones worst, but no intensity was compared with a measurement."}, "notes": ["By symmetry, the optical modes are 3A1 + 3E, seen in Raman spectra alone; 8T2, seen in both Raman and infrared spectra; and 4T1, seen in neither.", "Only a few kinds of bond are examined in naming a mode's motion, so it may also stretch others.", "The lines are at their harmonic, transverse frequencies. Stability away from Γ wasn't calculated. Intensities are areas, averaged over directions and for a mole of the formula as it's written. A relative one has the largest as 100, and is null where symmetry forbids the line. Only the main shares of the kinetic energy are given.", "The values leave out spin–orbit coupling.", "The remaining notes are on the crystal's structure and ground state.", "r²SCAN puts Cu's and Ag's filled d levels too high, so such a compound's gap is typically 0.6 to 1.1 eV too narrow, and can close."], "caution": "Some of these results are doubtful; see the notes after them.", "values": {"infrared_active_lines": 8, "strongest_line_cm-1": 281, "its_intensity_km_per_mol": 200, "total_intensity_km_per_mol": 421, "highest_polar_longitudinal_frequency_cm-1": 321, "lines": [{"frequency_cm-1": 43, "symmetry": "T1", "relative_intensity": null, "raman_active": false, "kinetic_energy": "Cu 51%, Se 49%"}, {"frequency_cm-1": 76, "symmetry": "T1", "relative_intensity": null, "raman_active": false, "kinetic_energy": "Cu 61%, Se 39%"}, {"frequency_cm-1": 85, "symmetry": "T2", "relative_intensity": 0, "raman_active": true, "kinetic_energy": "Se 42%, Cu 32%, Ta 18%"}, {"frequency_cm-1": 108, "symmetry": "E", "relative_intensity": null, "raman_active": true, "kinetic_energy": "Se 65%, Cu 35%"}, {"frequency_cm-1": 124, "symmetry": "T2", "relative_intensity": 1, "raman_active": true, "kinetic_energy": "Cu 41%, Ta 29%, Se 25%"}, {"frequency_cm-1": 140, "symmetry": "T2", "relative_intensity": 1, "raman_active": true, "kinetic_energy": "Cu 82%"}, {"frequency_cm-1": 144, "symmetry": "T2", "relative_intensity": 3, "raman_active": true, "kinetic_energy": "Cu 41%, Se 38%, Nb 19%"}, {"frequency_cm-1": 161, "symmetry": "A1", "relative_intensity": null, "raman_active": true, "kinetic_energy": "Cu 90%"}, {"frequency_cm-1": 170, "symmetry": "E", "relative_intensity": null, "raman_active": true, "kinetic_energy": "Se 100%"}, {"frequency_cm-1": 170, "symmetry": "T1", "relative_intensity": null, "raman_active": false, "kinetic_energy": "Se 61%, Cu 39%"}, {"frequency_cm-1": 173, "symmetry": "T2", "relative_intensity": 0, "raman_active": true, "kinetic_energy": "Se 92%"}, {"frequency_cm-1": 176, "symmetry": "T1", "relative_intensity": null, "raman_active": false, "kinetic_energy": "Se 51%, Cu 49%"}, {"frequency_cm-1": 185, "symmetry": "T2", "relative_intensity": 11, "raman_active": true, "kinetic_energy": "Cu 58%, Se 42%"}, {"frequency_cm-1": 185, "symmetry": "E", "relative_intensity": null, "raman_active": true, "kinetic_energy": "Cu 65%, Se 35%"}, {"frequency_cm-1": 244, "symmetry": "A1", "relative_intensity": null, "raman_active": true, "kinetic_energy": "Se 99%"}, {"frequency_cm-1": 253, "symmetry": "A1", "relative_intensity": null, "raman_active": true, "kinetic_energy": "Se 91%", "motion": "stretches Ta–Se"}, {"frequency_cm-1": 281, "symmetry": "T2", "relative_intensity": 100, "raman_active": true, "kinetic_energy": "Se 59%, Ta 35%", "motion": "stretches Ta–Se"}, {"frequency_cm-1": 319, "symmetry": "T2", "relative_intensity": 93, "raman_active": true, "kinetic_energy": "Nb 57%, Se 39%", "motion": "stretches Nb–Se"}]}, "structure": {"cell": {"a": 11.33}, "sites": [["Cu", "24f", 0.2503, 0, 0], ["Ta", "4a", 0, 0, 0], ["Nb", "4b", 0.5, 0.5, 0.5], ["Se", "16e", 0.1245, 0.1245, 0.1245], ["Se", "16e", 0.6247, 0.6247, 0.6247]], "relaxed_in": "r²SCAN", "starting_structure": "a calculated one from the Materials Project"}, "ground_state": {"method": "r²SCAN", "program": "dft", "energy_above_hull_meV_per_atom": 0, "magnetic_order": "none"}, "notes_on_the_results": {"notes": ["The second strongest line, at 319 cm⁻¹, is 93% as strong as the strongest, so a small error could make them change places.", "The Born charges, as means over directions and each element's atoms, are 0.30 for Cu, 1.80 for Ta, 1.66 for Nb and −0.66 for Se. A line's dipole needn't follow from the mean Born charges, since their principal values run from −1.59 to −0.18 for Se. A flat surface's strongest phonon polariton, at which the permittivity is −1, lies at 321 cm⁻¹, and most of its motion is that of lines of higher frequency than the one at 281 cm⁻¹."]}, "run_times": {"this_property": ["r²SCAN DFPT Γ-point phonons, permittivity and Born charges with their ground state (16 atoms, 4×4×4 k-mesh, further k-points of its own for the field's response): 63 s on 16 vCPUs (AMD EPYC)."]}}